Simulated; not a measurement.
{"formula": "Rb2PuTe3", "space_group": "C2/m", "property": "magnetic ground state among collinear orders", "method": {"name": "r²SCAN+rVV10", "program": "dft", "known_error": "On compounds of Ce, Yb and the actinides in our tests, it told rightly whether a magnet has a net moment or is an antiferromagnet in 29 of 41, and gave moments to 30 of 43 that have no magnetic order."}, "notes": ["The moments are spins alone, and a site's is that within a sphere whose radius is about 0.4 of its atom's shortest bond.", "A label such as Te1 counts that element's sites, in the structure's order.", "The values with spin–orbit coupling rest on a further run, with no atom moved and the spins started along c. All the others leave it out. A small change in an actinide's spin doesn't show that the coupling matters little.", "A partly filled 5f shell has several states in r²SCAN, and a calculation can end in one that is up to 0.1 eV per atom above the lowest, with another gap and another ranking of the magnetic orders.", "The moments on plutonium are the spins alone, without the orbital moment, which opposes the spin and is usually as large or larger. The real moments on plutonium, and their order, may be quite different, or they may vanish. With five 5f electrons plutonium's real moment is about 1 μB at most, and with six it is zero, so a larger spin here doesn't mean a larger real moment.", "The ground state's band edges weren't searched for again with spin–orbit coupling, so its gap with that may be too wide. The ground state's two gaps alone don't show whether spin–orbit coupling has inverted the bands.", "With spin–orbit coupling a gap in r²SCAN+rVV10 is usually too narrow, unless the bands are inverted, so it needn't be nearer the real one than the gap without."], "caution": "Some of these results are doubtful; see the notes after them.", "values": {"magnetic_order": "antiferromagnetic", "kind_of_order_is_decided_in_this_method": true, "net_moment_μB_per_formula_unit": 0.0, "site_moments_μB": {"Pu": [4.57, -4.57], "Te1": [0.14, -0.14], "Te2": [0.17, -0.17]}, "with_spin_orbit": {"sizes_of_spin_moments_μB": {"Pu": 4.34, "Te": {"from": 0.11, "to": 0.14}}}, "without_it_on_the_same_k_points": {"sizes_of_spin_moments_μB": {"Pu": 4.57, "Te": {"from": 0.14, "to": 0.17}}}, "list_of_orders": [{"order": "the ground state's order (spins opposed in none of the Pu–Pu pairs at 4.69 Å, none at 4.81 Å and all at 8.73 Å)", "energy_meV_per_magnetic_atom": -1.7}, {"order": "parallel spins", "energy_meV_per_magnetic_atom": 0}, {"order": "spins opposed in none of the Pu–Pu pairs at 4.69 Å, all at 4.81 Å and none at 8.73 Å", "energy_meV_per_magnetic_atom": 9.8}, {"order": "spins opposed in none of the Pu–Pu pairs at 4.69 Å, all at 4.81 Å and all at 8.73 Å", "energy_meV_per_magnetic_atom": 9.8}, {"order": "spins opposed in all of the Pu–Pu pairs at 4.69 Å, none at 4.81 Å and none at 8.73 Å", "energy_meV_per_magnetic_atom": 27}]}, "structure": {"cell": {"a": 8.146, "b": 14.274, "c": 8.779, "beta": 108.64}, "sites": [["Rb", "2a", 0, 0, 0], ["Rb", "2d", 0, 0.5, 0.5], ["Rb", "4g", 0, 0.3499, 0], ["Pu", "4h", 0, 0.1684, 0.5], ["Te", "4i", 0.193, 0, 0.7002], ["Te", "8j", 0.2409, 0.1885, 0.2916]], "relaxed_in": "r²SCAN+rVV10", "starting_structure": "a guess, made by putting other elements into another crystal's structure, and relaxing or resizing it with learned potentials"}, "ground_state": {"method": "r²SCAN+rVV10", "program": "dft", "energy_above_hull_meV_per_atom": 62}, "notes_on_the_results": {"notes": ["By their coarse meshes of k-points, the list's energies can be several meV off.", "Spins are parallel out to 8.22 Å, and opposed in all of the Pu–Pu pairs at 8.73 Å and in all at 8.78 Å. The spins form alternating (001) layers, 8.3 Å apart.", "This is the lowest state found from 11 collinear starts. The list's distances and energies, per Pu, are from rougher runs with fewer k-points, on the structure relaxed from parallel spins. With the full k-points, and relaxed only where that promised a gain, this state lies 1.7 meV per Pu below parallel spins. Relaxing this order promised next to no gain, so its structure is the one to which the parallel start relaxed. The list leaves out further states, from +10.4 up.", "In r²SCAN+rVV10, a gap as narrow as this crystal's is often half the real one, or less.", "A run with spin–orbit coupling can settle in several states, so it was started both afresh and from the saved density of a run without the coupling. The start from the density gives the values with the coupling, since it ended 10 meV per Pu atom below the fresh start, which had a gap of 0.16 eV. These starts can't rule out a still lower state. Each run that read the density was on the DFT code, and its time includes a repeat of the run that saved it."]}}